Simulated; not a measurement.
{"formula": "K3BS3O12", "space_group": "Ibca", "property": "elastic stiffness", "method": {"name": "r²SCAN, from the stresses under strains of about 1% with the atoms relaxed, at 0 K", "program": "dft", "known_error": "In our tests of r²SCAN on semiconductors and insulators without moments, the bulk modulus was typically 6% from the measured one (167 crystals), and the shear modulus 4%, mostly too high (57)."}, "notes": ["The constants are the independent ones, in Voigt's notation, with x along a and y in the plane of a and b.", "The first three moduli are a polycrystal's, as Hill's means of Reuss's and Voigt's bounds, and they give the sound speeds and the Debye temperature. The hydrostatic bulk modulus is a single crystal's, in the limit of zero pressure. The minimum conductivity is Cahill's estimate of what vibrations alone would carry in the same solid fully disordered, at high temperature, and isn't the crystal's.", "An elastically stable crystal can still have unstable vibrations.", "The remaining notes are on the crystal's structure and ground state.", "The gap in r²SCAN is typically 20 to 30% too narrow, by our tests."], "values": {"bulk_modulus_GPa": 28.8, "shear_modulus_GPa": 12.6, "young_modulus_GPa": 33.0, "poisson_ratio": 0.31, "elastically_stable": true, "elastic_constants_GPa": {"C11": 53.8, "C12": 13.0, "C13": 16.1, "C22": 59.0, "C23": 17.2, "C33": 53.7, "C44": 10.3, "C55": 7.3, "C66": 10.3}, "density_g_per_cm3": 2.44, "hydrostatic_bulk_modulus_GPa": 28.8, "bulk_modulus_bounds_GPa": [28.8, 28.8], "shear_modulus_bounds_GPa": [11.6, 13.6], "universal_anisotropy_index": 0.86, "bulk_over_shear_modulus": 2.28, "young_moduli_along_x_y_z_GPa": [47.8, 52.2, 45.7], "linear_compressibilities_along_x_y_z_per_TPa": [12.6, 10.9, 11.4], "longitudinal_sound_speed_km_per_s": 4.32, "transverse_sound_speed_km_per_s": 2.27, "mean_sound_speed_km_per_s": 2.54, "debye_temperature_K": 307, "minimum_lattice_thermal_conductivity_W_per_m_K": 0.81}, "structure": {"cell": {"a": 7.039, "b": 14.301, "c": 22.535}, "sites": [["K", "8d", 0.25, 0.0576, 0], ["K", "16f", 0.1411, 0.115, 0.3208], ["B", "8e", 0, 0.25, 0.0831], ["S", "8d", 0.25, 0.3139, 0], ["S", "16f", 0.1485, 0.1212, 0.1573], ["O", "16f", 0.0144, 0.1642, 0.6159], ["O", "16f", 0.0405, 0.0773, 0.2047], ["O", "16f", 0.0982, 0.1319, 0.4744], ["O", "16f", 0.1744, 0.2431, 0.0453], ["O", "16f", 0.2304, 0.1975, 0.8233], ["O", "16f", 0.2483, 0.0534, 0.1202]], "relaxed_in": "r²SCAN", "starting_structure": "a calculated one from the Materials Project"}, "ground_state": {"method": "r²SCAN", "program": "dft", "energy_above_hull_meV_per_atom": 0, "magnetic_order": "none"}, "run_times": {"this_property": ["r²SCAN relaxation in a fixed cell for the elastic constants, 7 runs (76 atoms, 24 k-points): from 70 s (5 steps) to 3.0 min (8 steps) on 16 vCPUs (Intel Xeon), summing to 12 min."]}}